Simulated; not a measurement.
{"formula": "BaGa2UCl8", "space_group": "Pmmm", "property": "band gap", "method": {"name": "HSE06, without phonons or spin–orbit coupling", "program": "dft", "known_error": "We have no test on such magnets, and in our tests on four magnetic dioxides of actinides HSE06 missed the measured gap by 0.3 eV on average."}, "notes": ["Spin–orbit coupling, which is left out, splits a partly filled f shell, and may change this gap markedly.", "Coordinates of k are in the reciprocal axes of the conventional cell.", "The remaining notes are on the crystal's structure and ground state.", "A partly filled 5f shell has several states in r²SCAN, and a calculation can end in one that is up to 0.1 eV per atom above the lowest, with another gap and another ranking of the magnetic orders. In our tests against measurement, r²SCAN bound uranium's fluorides and chlorides too strongly, by 0.06 to 0.24 eV per atom, and most at its highest valences.", "The ground state's moments on uranium are the spins alone, without the orbital moments that spin–orbit coupling brings. The real moments on uranium, and their order, may be quite different, or they may vanish.", "r²SCAN puts the filled 5f levels of uranium too high and the empty ones too low, so the real gap may be much wider than r²SCAN's, as it was by 1.5 to 2 eV in our tests of three dioxides.", "r²SCAN+rVV10 can choose the wrong magnetic order, or give one to a crystal that really has none."], "caution": "The crystal's structure or ground state is in some doubt; see the notes after the results.", "values": {"band_gap_eV": 2.07, "gap_type": "direct", "valence_top_at": "zone-boundary point k = (0, 0.5, 0)", "conduction_bottom_at": "zone-boundary point k = (0, 0.5, 0)", "least_direct_gap_eV": 2.07, "band_gap_with_spin_orbit_eV": null}, "structure": {"cell": {"a": 4.901, "b": 7.141, "c": 9.637}, "sites": [["Ba", "1a", 0, 0, 0], ["Ga", "2t", 0.5, 0.5, 0.2407], ["U", "1c", 0, 0, 0.5], ["Cl", "2o", 0.5, 0.2606, 0], ["Cl", "2p", 0.5, 0.2131, 0.5], ["Cl", "4u", 0, 0.2351, 0.2804]], "relaxed_in": "r²SCAN+rVV10", "starting_structure": "a calculated one from the Alexandria database"}, "ground_state": {"method": "r²SCAN+rVV10", "program": "dft", "energy_above_hull_meV_per_atom": 132, "band_gap_eV": 0.68, "band_gap_with_spin_orbit_eV": 0.52, "magnetic_order": "ferromagnetic", "kind_of_order_is_decided_in_this_method": false}, "notes_on_the_results": {"notes": ["Both edges belong to the majority spin.", "HSE06 with spin–orbit coupling isn't set up here for magnets. The change that the coupling makes in r²SCAN+rVV10 would leave a gap of 1.91 eV, but what it does to this partly filled shell there needn't hold in HSE06.", "The remaining notes are on the crystal's structure and ground state.", "The crystal's relaxation moved far from the starting structure.", "The crystal's relaxation began in space group P2/m with 12 atoms in the primitive cell, and ended within 0.03 Å of the higher symmetry of space group Pmmm.", "The crystal's strongest bonds, judged by their lengths, formed layers before its relaxation, and now form a three-dimensional network.", "The magnetic order is undecided, since the lowest states are too close to rank with confidence.", "The gap depends on the order: in r²SCAN+rVV10 and on the same k-points, another state, with opposed spins and no net moment, has a gap that is 0.06 eV wider."]}, "run_times": {"this_property": ["HSE06 single point with band energies, 2 runs (12 atoms, 24 k-points, bands at 5 k-points, spin-polarised): 3.7 to 4.6 min each on 16 vCPUs (Intel Xeon).", "PBEsol+U single point, 2 runs (12 atoms, 12 k-points, spin-polarised): 15 to 20 s each on 4 vCPUs (Intel Xeon).", "PBEsol+U search for the lowest filling of the orbitals (12 atoms, 12 k-points, spin-polarised, light settings): 67 s on 4 vCPUs (Intel Xeon).", "Together these used 2.3 vCPU-hours."]}}